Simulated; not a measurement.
{"formula": "MgGeN2", "space_group": "Cm", "property": "point defect", "of": {"defect": "Co on Mg's site", "site": ["Mg", "2a", 0, 0, 0]}, "method": {"name": "r²SCAN supercell at one k-point, searched from several starting structures in PBEsol, relaxed in VASP, given its energies by single points in our DFT code, corrected for its size, and set against HSE06's band edges", "program": "VASP 6.6.1 for the supercells' structures, with our DFT code for their energies, our DFT code for the band edges and the permittivity, and pydefect 0.10.1 for the correction", "known_error": "Twenty-nine levels of Ti to Cu, nearly all in tetrahedral semiconductors, were 0.2 eV from measured ones on average, but both in gaps of over 3.5 eV were 0.8 too high; formation energies were 0.5 eV off for Schottky and Frenkel pairs, nearly all in halides, and a like calculation of neutral oxygen vacancies was 0.8 eV off. All those tests but the oxygen vacancies' had VASP's energies for the supercells, and not our DFT code's. The cells weren't relaxed again in our DFT code, which would usually change the energies only slightly. A capture's relaxation and emission peak are more sensitive to that."}, "notes": ["The remaining notes are on the crystal's structure and ground state.", "The gap in r²SCAN is typically 20 to 30% too narrow, by our tests."], "caution": "Some of these results are doubtful; see the notes after them.", "values": {"host_band_gap_eV": 2.76, "stable_charges": [1, 0], "further_charges_may_be_stable": true, "transition_levels": [{"charges": "+1/0", "above_valence_band_eV": 0.99, "below_conduction_band_eV": 1.76}], "formation_energy_with_fermi_level_at_valence_band_top_eV": {"+2": 0.82, "+1": 0.64, "0": 1.63, "-1": 5.09}, "formation_energy_with_fermi_level_in_mid_gap_eV": 1.63, "growth_for_these_energies": {"chemical_potentials_from_elements_at_0_K_eV": {"Co": -0.21, "Mg": -1.03}, "in_equilibrium_with": ["elemental Ge", "solid Mg₃N₂ from the Materials Project", "solid CoGe (structure by analogy)"]}, "unpaired_electrons": {"+1": null, "0": 3}, "capture_of_a_carrier": {"charge_before": 1, "captures": "electron", "zero_phonon_line_eV": 1.76, "relaxation_energy_eV": 0.44, "mean_phonon_energy_meV": 75, "huang_rhys_factor": null, "classical_barrier_to_nonradiative_capture_eV": null, "emission_peak_if_radiative_eV": 1.32, "emission_width_at_300_K_eV": 0.45}}, "structure": {"cell": {"a": 10.547, "b": 3.149, "c": 5.738, "beta": 98.56}, "sites": [["Mg", "2a", 0, 0, 0], ["Mg", "2a", 0.2491, 0, 0.7536], ["Ge", "2a", 0.4955, 0, 0.5144], ["Ge", "2a", 0.7463, 0, 0.2661], ["N", "2a", 0.2004, 0, 0.0944], ["N", "2a", 0.4428, 0, 0.7956], ["N", "2a", 0.6728, 0, 0.5405], ["N", "2a", 0.9296, 0, 0.3325]], "relaxed_in": "r²SCAN", "starting_structure": "a calculated one from the Alexandria database"}, "ground_state": {"method": "r²SCAN", "program": "our DFT code", "energy_above_hull_meV_per_atom": 99, "magnetic_order": "none"}, "notes_on_the_results": {"notes": ["Charges from +3 to −1 were calculated, in a supercell of 80 atoms whose images lie 10.5 Å apart. There, at one mean-value k-point, away from Γ, VASP relaxed 27 defect structures with PBEsol, and then, with r²SCAN, the best at each charge that the defect held. A relaxation stops, often at its first step in the second functional, once it is predicted to gain under 4 meV more in the first or 8 meV in the second, and that gain is counted. One that runs out of steps may have up to 50 meV left. The size correction (after Kumagai and Oba) uses a static permittivity of 7.8 to 10.1 by axis. Of two sites it is on the one that is lowest at a charge of +1, by 0.34 eV in PBEsol. Its other charges were started only there, and on another site its levels may differ.", "Aligned by the mean electrostatic potential, HSE06's valence-band top lies 0.62 eV below r²SCAN's, and its conduction-band bottom 0.19 eV above r²SCAN's, whose gap is 1.94 eV with the supercell's settings. Unless it is said below, a deep level stays put while those edges move, so its depth changes by that edge's shift.", "The formation energies and levels are from single points in our DFT code with r²SCAN, at the same k-point, on the structures that VASP relaxed: the perfect cell's and the defect's at charges of +3, +2, +1, 0 and −1. The elements' energies are our DFT code's too, as the chemical potentials are. The structures, the spins, the orbitals that decide which states count and the relaxation that follows a capture are VASP's. So are r²SCAN's own gap and band edges above.", "At a charge of +1, with four unpaired electrons and 77% of the atoms' spin on one Co, it has 4 N at 1.91 to 2.07 Å, where Mg had 4 N at 2.00 to 2.15 Å. At a charge of 0, with three unpaired electrons and 89% of the atoms' spin on one Co, it has 4 N at 1.94 to 2.13 Å, where Mg had 4 N at 2.00 to 2.15 Å.", "By these energies the crystal can't form from N₂ at 1000 K and 1 bar (−1.03 eV for N), so the growth that needs the least of that gas is taken, whether or not it is the best.", "At a charge of +1 the defect can capture an electron from the conduction-band bottom, which frees 1.76 eV. The atoms then move, by 0.8 amu^½ Å in mass-weighted distance, and give 0.44 eV to phonons, so the emission peaks at 1.32 eV. Of that relaxation, 0.18 eV is the correction for the cell's size, mostly for the ions' polarisation beyond it. The motion and its forces are only those within the cell. By the forces that set off that motion, the phonons' mean energy is 75 meV. That makes the band 0.43 eV wide at half its height in the cold, and 0.45 eV at 300 K. The classical barrier to capture and the Huang–Rhys factor are too sensitive to the small forces that were left on the initial structure to be given. Any error in HSE06's gap passes into these energies. Stiff modes rule the phonons' mean energy, so a Huang–Rhys factor made from it would be a lower bound. This isn't the light of a transition within Co's own d or f shells, which wasn't calculated. In our tests in GaN, this method's emission peaks were 0.15 to 0.9 eV too low.", "Where Co has a partly filled d or f shell, its levels are less sure, since r²SCAN misplaces such a shell. The spin isn't settled, since with two unpaired electrons the charge of +1 lies only about 0.10 eV higher than with four. At a charge of +3 a state with two unpaired electrons lay lowest in PBEsol, but had some of its charge in a band. So the one that was kept, with no unpaired electrons, may be an excited state, and that charge more stable than it seems.", "With the Fermi level at the valence-band top, the formation energy is 1.78 eV at a charge of +3. By these runs that charge is never stable, and in a larger cell the defect may not keep it.", "Only the nearest neighbours are listed, so longer bonds may be left out. HSE06 often makes so wide a gap too narrow, by a few tenths of an eV or, in the widest, by over 2 eV, so levels may lie further from one edge or both than is given, and one just inside the true gap may be missed. The edges' error also passes into the formation energies of charged states, and of those with a shallow or localised carrier.", "The remaining notes are on the crystal's structure and ground state.", "The crystal lies 99 meV per atom above another structure of this formula, one from the Materials Project in space group Pna2_1."]}, "run_times": {"this_property": ["Our DFT code, r²SCAN single point (8 atoms, 96 k-points): 9 s on 4 vCPUs (Intel Xeon).", "Our DFT code, HSE06 single point with band energies (8 atoms, 96 k-points, bands at 2 k-points): 14 min on 16 vCPUs (Intel Xeon).", "Our DFT code, r²SCAN single point with band energies (8 atoms, 225 k-points, bands at 4 k-points): 12 s on 4 vCPUs (Intel Xeon).", "Our DFT code, r²SCAN DFPT Γ-point phonons, permittivity and Born charges with their ground state (8 atoms, 160 k-points, further k-points of its own for the field's response): 42 s on 16 vCPUs (Intel Xeon).", "pydefect, finite-size charge corrections, 32 runs: 1 to 3 s each on 4 vCPUs, summing to 66 s.", "Our DFT code, r²SCAN single point, 6 runs (80 atoms, 1 k-point): from 61 s to 3.5 min (spin-polarised, charged cell) on 4 vCPUs (Intel Xeon), summing to 12 min.", "Its runs, timed or not, include those on the perfect crystal, and any on an element, but not those behind its hull of competing phases."]}}